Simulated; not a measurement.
{"formula": "NaLuZn2F8", "space_group": "I422", "property": "relaxed structure and formation energy", "method": {"name": "r²SCAN", "program": "dft", "known_error": "On oxides and halides in our tests, it missed measured formation enthalpies by 0.07 eV per atom and volumes by 1% on average. Its competing phases and elements may have used any of our builds. Put on one zero, their energies agreed within 0.13 meV per atom in nine of ten, but about one magnetic run in fifty ended in another state."}, "notes": ["A learned potential took the relaxation's first steps, and DFT finished it. No distortion of lower symmetry was looked for, except any that an order of spins or orbitals brings, so the crystal may be unstable against one.", "The hull is built from a list of measured and predicted phases of these elements, in the same method. Most of those were relaxed by a learned potential and then loosely by DFT, which in a few left the potential's cell as it was.", "The formation energy is relative to bcc Na, hcp Lu (ferromagnetic in r²SCAN, unlike the real metal; the moments lower that metal by about 25 meV per Lu atom), hcp Zn and F₂ molecules.", "Our list of phases has no other structure of this formula, so none was compared.", "The gap of a halide in r²SCAN is typically 25 to 35% too narrow, by our tests."], "values": {"formation_energy_eV_per_atom": -3.224, "energy_above_hull_meV_per_atom": 48, "cohesive_energy_eV_per_atom": 4.51, "band_gap_eV": 5.13, "gap_is_direct": false, "least_direct_gap_eV": 5.47, "density_g_per_cm3": 5.54, "volume_Å3_per_atom": 12.01, "magnetic_order": "none", "dimensions_of_bonding": 3, "is_polar": false, "nearest_neighbours_Å": {"Zn–F": 1.96, "Lu–F": 2.23, "Na–F": 2.36}, "neighbours": {"Na": "8 F at 2.36 Å", "Lu": "8 F at 2.23 Å", "Zn": "8 F (4 at 1.96 and 4 at 2.64 Å) [ZnF₄ square, angles 84 to 96°]", "F": "2 Zn at 1.96 and 2.64 Å, 1 Lu at 2.23 Å and 1 Na at 2.36 Å"}, "shortest_distances_of_other_pairs_Å": {"Na–Zn": 3.69, "Lu–Zn": 3.69, "Na–Lu": 3.74, "Zn–Zn": 3.74}, "lowest_mixture_of_other_formulas": [{"formula": "ZnF2", "space_group": "P4_2/mnm", "share_of_atoms": 0.5, "formation_energy_eV_per_atom": -2.591, "structure_is_from": "the Materials Project"}, {"formula": "NaLuF4", "space_group": "P3", "share_of_atoms": 0.5, "formation_energy_eV_per_atom": -3.953, "structure_is_by_analogy": true}], "energy_above_that_mixture_meV_per_atom": 48}, "structure": {"cell": {"a": 5.287, "c": 10.309}, "sites": [["Na", "2a", 0, 0, 0], ["Lu", "2b", 0, 0, 0.5], ["Zn", "4d", 0, 0.5, 0.25], ["F", "16k", 0.1828, 0.2952, 0.6227]], "relaxed_in": "r²SCAN", "before_relaxation": {"source": "a calculated one, made by putting other elements into a structure from the Materials Project or the Crystallography Open Database and relaxing it with the learned potential PET-OMat", "space_group": "I422", "cell": {"a": 5.402, "c": 10.402}, "sites": [["Na", "2a", 0, 0, 0], ["Lu", "2b", 0, 0, 0.5], ["Zn", "4d", 0, 0.5, 0.25], ["F", "16k", 0.1755, 0.2933, 0.6211]]}}, "notes_on_the_results": {"notes": ["Through its 8 F, Na shares edges with 4 Lu and 8 Zn. Through its 8 F, Lu shares edges with 4 Na and 8 Zn. Through its 8 F, Zn shares edges with 4 Na, 4 Lu and 4 Zn.", "No moments survive from a start with parallel spins.", "The band gap is indirect, from the zone-boundary point k = (0.5, 0.5, 0) to Γ. The least direct gap lies at Γ. Here k is in the reciprocal axes of the conventional cell."]}, "run_times": {"relaxation_and_ground_state": ["The learned potential PET-MAD, first guess at the structure, which DFT may not use (12 atoms): 11 s on 4 vCPUs (AMD EPYC).", "r²SCAN single point, 2 runs (12 atoms): 9 s (245 k-points) and 17 s (75 k-points, spin-polarised) on 4 vCPUs (Intel Xeon).", "r²SCAN relaxation (12 atoms, 75 k-points, 5 steps): 10 s on 4 vCPUs (Intel Xeon).", "r²SCAN single point with band energies, 2 runs (12 atoms, 75 k-points): 7 s (bands at 7 k-points) and 20 s (bands at 56 k-points) on 4 vCPUs (Intel Xeon).", "Together these used 4.9 vCPU-minutes."]}}